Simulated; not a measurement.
{"formula": "RbTlO2", "space_group": "R-3m", "property": "Seebeck coefficient against doping and temperature", "of": {"carriers": "holes"}, "method": {"name": "Boltzmann equation at a constant relaxation time, on HSE06's bands with spin–orbit coupling, as our own script fitted them to its levels and r²SCAN's", "program": "The DFT code and BoltzTraP2 26.3.1", "known_error": "In our only tests with gaps over 1 eV in r²SCAN, on three oxides and TiCoSb, whose gaps reach 2.2 eV, it fell short of all 14 measured coefficients, typically by a third."}, "notes": ["BoltzTraP2 interpolated the bands from 415 k-points that symmetry leaves distinct, and misses further points near the edges by about 1 meV.", "Each mass is that of one parabolic band with as many holes and the same conductivity or Seebeck coefficient.", "The values without an axis are for grains of all orientations side by side.", "While one sign of carrier conducts, the coefficient depends on how the relaxation time changes with energy, and not on its length. The second set of values has scattering in proportion to the density of states, which in doped crystals missed measurements by more, nearly always falling short, and sometimes had the wrong sign.", "Doping only moves the Fermi level in the static crystal's bands, which is crude at 10²¹ per cm³. Phonon drag and polarons are left out, and whether the crystal can be so doped or so heated isn't calculated.", "The remaining notes are on the crystal's structure and ground state.", "The gap in r²SCAN is typically 20 to 30% too narrow, by our tests."], "caution": "Some of these results are doubtful; see the notes after them.", "structure": {"cell": {"a": 3.484, "c": 19.192}, "sites": [["Rb", "3a", 0, 0, 0], ["Tl", "3b", 0, 0, 0.5], ["O", "6c", 0, 0, 0.2281]], "relaxed_in": "r²SCAN", "starting_structure": "a calculated one from the Materials Project"}, "values": {"net_doping_per_cm3": [1e+18, 1e+19, 1e+20, 1e+21], "seebeck_coefficient_microvolt_per_K": {"300 K": [756, 558, 362, 182], "600 K": [851, 653, 455, 261], "900 K": [895, 697, 498, 301]}, "seebeck_coefficient_with_scattering_by_density_of_states_microvolt_per_K": {"300 K": [645, 448, 257, 100], "600 K": [783, 585, 388, 203], "900 K": [856, 658, 461, 269]}, "seebeck_coefficient_by_axis_microvolt_per_K": {"a": {"300 K": [757, 559, 363, 184], "600 K": [850, 652, 454, 259], "900 K": [890, 692, 493, 296]}, "c": {"300 K": [748, 550, 354, 174], "600 K": [860, 662, 464, 272], "900 K": [922, 724, 526, 330]}}, "conductivity_over_relaxation_time_1e18_per_ohm_m_s": {"300 K": [0.015, 0.15, 1.5, 14], "600 K": [0.01, 0.1, 1.0, 9.7], "900 K": [0.008, 0.08, 0.8, 7.7]}, "conductivity_over_relaxation_time_by_axis_1e18_per_ohm_m_s": {"a": {"300 K": [0.02, 0.2, 1.9, 18], "600 K": [0.013, 0.13, 1.3, 12], "900 K": [0.01, 0.1, 1.0, 9.7]}, "c": {"300 K": [0.0068, 0.068, 0.67, 5.9], "600 K": [0.0045, 0.045, 0.45, 4.2], "900 K": [0.0038, 0.038, 0.38, 3.7]}}, "fermi_level_below_the_valence_band_top_eV": {"300 K": [-0.15, -0.09, -0.03, 0.04], "600 K": [-0.38, -0.26, -0.14, -0.02], "900 K": [-0.64, -0.46, -0.28, -0.09]}, "conductivity_mass_in_electron_masses": {"300 K": [1.8, 1.8, 1.9, 2.1], "600 K": [2.8, 2.8, 2.8, 2.9], "900 K": [3.5, 3.5, 3.5, 3.6]}, "seebeck_mass_in_electron_masses": {"300 K": [7.6, 7.6, 7.7, 8.2], "600 K": [8.0, 8.0, 8.0, 8.0], "900 K": [7.5, 7.5, 7.5, 7.4]}, "highest_power_factor_over_relaxation_time_1e10_W_per_m_K2_s": {"300 K": 45, "600 K": 66, "900 K": 70}, "doping_at_that_power_factor_per_cm3": {"300 K": 1e+21, "600 K": 1e+21, "900 K": 1e+21}, "seebeck_coefficient_at_that_power_factor_microvolt_per_K": {"300 K": 182, "600 K": 261, "900 K": 301}, "gap_of_these_bands_eV": 2.02}, "ground_state": {"method": "r²SCAN", "program": "dft", "energy_above_hull_meV_per_atom": 0, "magnetic_order": "none"}, "notes_on_the_results": {"notes": ["The bands are r²SCAN's, corrected by a fit to HSE06's own levels at 64 k-points. Near the edges the fit misses a point that is left out of it by about 2 meV, on average.", "The bands have a gap of 2.02 eV, against a gap of 1.27 eV in r²SCAN with spin–orbit coupling.", "Within 0.3 eV of their top, the valence bands have maxima at the zone-boundary point k = (0, 0, 1.5) (one valley), at the zone-boundary point k = (0.5, 0, 0.5) (3 valleys, 0.01 eV lower), at the zone-boundary point k = (0, 0, 1.5) (one valley, 0.07 eV lower), at the zone-boundary point k = (0.5, 0, 0.5) (3 valleys, 0.23 eV lower) and further off at other points. Here k is in the reciprocal axes of the conventional cell. Valleys with a barrier of under 15 meV between them count as one.", "The highest power factor is sought among the dopings of 10¹⁷ to 10²¹ per cm³ that give the coefficient the carriers' own sign, and leave the Fermi level within 0.5 eV of the gap. At 300, 600 and 900 K it is still rising at one of those limits."]}, "run_times": {"this_property": ["r²SCAN+SOC single point with band energies, 5 runs (4 atoms, 196 k-points): from 9 s (bands at 16 k-points) to 15 s (bands at 98 k-points) on 4 vCPUs, summing to 59 s.", "r²SCAN+SOC single point with band energies (4 atoms, 196 k-points, bands at 185 k-points): 7 s on 16 vCPUs (AMD EPYC).", "Gaussian-process model of a hybrid's correction to the bands, 3 runs: 1 to 2 s each on 4 vCPUs (AMD EPYC), summing to 4 s.", "HSE06+SOC single point with band energies, 2 runs (4 atoms, 108 k-points, light settings): 30 s (bands at 20 k-points) and 33 s (bands at 28 k-points) on 16 vCPUs (AMD EPYC).", "BoltzTraP2, band interpolation and Boltzmann transport (4 atoms, 6 bands, 415 irreducible k-points): 7 s on 4 vCPUs (AMD EPYC).", "BoltzTraP2, band interpolation and search for valleys (4 atoms, 6 bands, 415 irreducible k-points): 4 s on 4 vCPUs (AMD EPYC).", "Together these used 24 vCPU-minutes."]}}